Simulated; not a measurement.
{"formula": "Sc3Au4Al7", "space_group": "C2/m", "property": "electric field gradients and quadrupole couplings", "method": {"name": "r²SCAN", "program": "dft", "known_error": "These runs use's own PAW data, which differ from the ground state's."}, "notes": ["The gradients are for atoms at rest. Vzz is the tensor's principal value of largest size. A coupling is the size of eQVzz/h, for the isotope's tabulated quadrupole moment Q (Stone, IAEA, INDC(NDS)-0833, 2021). A site's number counts its element's sites in the structure's order.", "Spin–orbit coupling is left out, which can move the gradients at and beside Au. In our tests it moved some heavy elements' by next to nothing, and Bi's in Bi₂Se₃ by over half."], "caution": "Some of these results are doubtful; see the notes after them.", "values": {"sites": {"Sc1": {"Vzz_1e21_V_per_m2": -0.74, "asymmetry": 0.95, "isotope": "45Sc", "quadrupole_coupling_size_MHz": 3.95, "highest_NQR_line_MHz": 0.763}, "Sc2": {"Vzz_1e21_V_per_m2": 1.64, "asymmetry": 0.58, "isotope": "45Sc", "quadrupole_coupling_size_MHz": 8.73, "highest_NQR_line_MHz": 1.8}, "Au1": {"Vzz_1e21_V_per_m2": 18.7, "asymmetry": 0.21, "Vzz_axis": "at 65° to its shortest bond (to Al)", "isotope": "197Au", "quadrupole_coupling_size_MHz": 247, "highest_NQR_line_MHz": 125}, "Au2": {"Vzz_1e21_V_per_m2": 7.57, "asymmetry": 0.52, "Vzz_axis": "at 34° to its shortest bond (to Al)", "isotope": "197Au", "quadrupole_coupling_size_MHz": 100, "highest_NQR_line_MHz": 52.2}, "Al1": {"Vzz_1e21_V_per_m2": -1.16, "asymmetry": 0.3, "isotope": "27Al", "quadrupole_coupling_size_MHz": 4.11, "highest_NQR_line_MHz": 1.21}, "Al2": {"Vzz_1e21_V_per_m2": 2.4, "asymmetry": 0.4, "isotope": "27Al", "quadrupole_coupling_size_MHz": 8.49, "highest_NQR_line_MHz": 2.47}, "Al3": {"Vzz_1e21_V_per_m2": 1.03, "asymmetry": 0.19, "isotope": "27Al", "quadrupole_coupling_size_MHz": 3.64, "highest_NQR_line_MHz": 1.08}, "Al4": {"Vzz_1e21_V_per_m2": -1.35, "asymmetry": 0.14, "isotope": "27Al", "quadrupole_coupling_size_MHz": 4.78, "highest_NQR_line_MHz": 1.43}}}, "structure": {"cell": {"a": 15.569, "b": 4.17, "c": 9.54, "beta": 126.67}, "sites": [["Sc", "2a", 0, 0, 0], ["Sc", "4i", 0.3099, 0, 0.3104], ["Au", "4i", 0.1225, 0, 0.8435], ["Au", "4i", 0.3457, 0, 0.7327], ["Al", "2c", 0, 0, 0.5], ["Al", "4i", 0.1556, 0, 0.4282], ["Al", "4i", 0.3224, 0, 0.9694], ["Al", "4i", 0.4944, 0, 0.6955]], "relaxed_in": "r²SCAN", "starting_structure": "a calculated one from the Alexandria database"}, "ground_state": {"method": "r²SCAN", "program": "dft", "energy_above_hull_meV_per_atom": 7, "magnetic_order": "none"}, "notes_on_the_results": {"notes": ["By Löwdin's projections in the DFT code, Au1's d orbitals hold 9.53 electrons, and dxy + dx²−y² − (dxz + dyz)/2 − dz² is 0.00, with z along the axis of Vzz; Au2's d orbitals hold 9.54 electrons, and dxy + dx²−y² − (dxz + dyz)/2 − dz² is −0.02, with z along the axis of Vzz. These counts move charge from anions to cations, so they compare only between sites with like neighbours, and to about 0.03 electron. A positive imbalance makes Vzz more positive, but uneven p orbitals, which aren't counted, often outweigh it.", "The gradient at Au1 and Au2 is less sure than the known error says. Those of linear gold(I) were 11 to 38% too small, and those of square-planar gold(III) up to 1.9 mm/s off, most of all where the measured one is near zero.", "At Sc1, Sc2, Al1, Al2, Al3 and Al4, a coarser mesh of k-points may change the gradient by up to a quarter, or by 0.04 × 10²¹ V/m² where it is small.", "Where the asymmetry is near 1, Vzz's sign and axis say little."]}, "run_times": {"this_property": ["r²SCAN single point with electric field gradients (14 atoms, 768 k-points): 2.1 min on 4 vCPUs (Intel Xeon).", "r²SCAN single point with electric field gradients on a coarser k-mesh as a check (14 atoms, 400 k-points): 71 s on 4 vCPUs (Intel Xeon).", "r²SCAN single point (14 atoms, 400 k-points): 20 s on 16 vCPUs (AMD EPYC).", "Together these used 19 vCPU-minutes."]}}